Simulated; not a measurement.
{"material": "amorphous SiO₂/largely crystalline HfO₂ with an oxide layer of 50% Mo and 50% Tm", "family": "dipole layers between amorphous silica and largely crystalline hafnia", "design": {"dopant": "Mo", "codopant": "Tm", "share": 50}, "added_cations_1e14_per_cm2": {"Mo": 3.63, "Tm": 3.63}, "method": "Learned potentials made this structure. NEP89 quenched the two films, and PET-MAD relaxed them, and then, with every mass set to 25 u, melted the middle of the stack at 5000 K, held it at 3200 K for 4.5 ps, cooled it to 1400 K in 9 ps and then to 100 K, and relaxed it. r²SCAN in our DFT code at 500 eV (PAW, Γ point, dipole correction) then relaxed it for up to 12 steps, towards 0.12 eV/Å. Atoms tagged 0 stayed where the potentials put them, and those tagged 2 moved as one body. The undoped stacks' and crystalline oxides' values were calculated beforehand in our DFT code, with the same PAW files. A threshold shift is the vacuum step of a blank, which is the same stack with a layer of HfO₂, less this stack's. The learned potential is poor for open 4f shells, so it melted Lu in place of Tm, and only the DFT relaxation tells the two apart. There Tm is trivalent, with its 4f electrons held in the core, so their levels are left out of the gap.", "check_against_measurements": "This method missed its check: for six elements, differences between mean shifts were 0.32 V off, where 0.25 was allowed and predicting no change gives 0.44. That supports a large change's direction, and not its size. The other quantities are unchecked. No measured shift was compared for Mo. No measured shift was compared for Tm.", "limits": "There is no silicon channel, gate metal or fixed charge, and the layer was put at the interface by hand. The potentials have no explicit long-range electrostatics. PET-MAD's energies favour large dipoles more than r²SCAN's do, so it probably exaggerates differences between layers. The slab's free faces can set its gap. The melt's height is fixed by an assumed volume for each oxide, which the added thickness mostly repeats.", "note": "This is one small glass. Its step scatters from glass to glass by 0.6 to 1.2 V, depending on the layer, so only the mean of many is a prediction. A state's shares are as our DFT code divides it among the atoms, and another division would give other shares.", "caution": "Some of these results are doubtful; see the notes after them.", "zero_of_the_shifts": "The blank only adds HfO₂ to HfO₂, which should shift nothing, yet its vacuum step lies 0.26 ± 0.05 V from that of the stack with no layer, for an unknown cause. So the zero of these shifts is unsure by about that much, and those from the blank were mostly more negative than the measured ones. This layer's mean shift is negative from the blank and positive from the stack with no layer, so the calculation doesn't show which way it moves a threshold.", "threshold_shift_of_all_cells_V": {"mean": -0.023, "standard_error": 0.073, "cells": 126, "mean_from_the_stack_with_no_layer": 0.239}, "r2SCAN": {"vacuum_step_hafnia_less_silica_eV": -1.375, "slab_gap_eV": 1.844, "highest_filled_state_shares": {"O": 0.96, "Si": 0.02, "Hf": 0.01, "Tm": 0.01, "Mo": 0.0}, "lowest_empty_state_shares": {"O": 0.38, "Si": 0.0, "Hf": 0.05, "Tm": 0.0, "Mo": 0.57}, "threshold_shift_V": -0.02, "largest_force_left_eV_per_angstrom": 0.111, "dopants": {"Mo": {"effective_coordination_number": 4.02, "oxygen_bond_angstrom": 1.788, "share_of_its_oxygens_on_Si": 0.22, "share_of_its_oxygens_on_Hf": 0.39}, "Tm": {"effective_coordination_number": 5.21, "oxygen_bond_angstrom": 2.226, "share_of_its_oxygens_on_Si": 0.32, "share_of_its_oxygens_on_Hf": 0.59}}, "Si_O_Si_bridges": 41, "oxygens_on_one_Si": 14, "O_O_bonds": 0}, "structure_from_the_learned_potentials": {"cell_angstrom": [10.5, 10.5, 30.0], "elements": "O O Si O Si O O O O O Si Si O O O O O O O Si O O Si O O O O O Si O O O O Si O Si O Si O O Si O O O Si O O O Si O Si Si Si Si Si O O O O O O O O O Si Si Si Si O Si O Si O O O Hf O O O O O O O Hf Hf O O O O O Hf Hf O O O O O O Hf Hf O O Hf O Hf O O Hf Hf O Hf Hf O O Hf O Hf O O Hf O O O O O O Hf O Hf O O Hf O O O Hf O Hf Hf O O Hf Hf O O Tm O O Mo O O O O O Tm O Mo O O O Mo Tm O Mo Tm O O O O O", "tags": "11101100100001111100010011001010101110101001101101000000001100000111111121221212111222211121221111211111122112211222122221212222112211121122211211111111111111111111111111", "positions_angstrom": [[10.438, 5.349, 12.044], [10.103, 4.366, 9.258], [2.31, 0.464, 9.471], [2.556, 7.418, 8.711], [0.146, 1.817, 11.265], [1.184, 7.553, 13.491], [2.048, 0.667, 7.884], [3.734, 3.728, 5.951], [1.737, 9.519, 9.84], [0.396, 8.59, 7.667], [4.088, 7.032, 8.361], [5.14, 9.681, 6.832], [4.251, 5.845, 7.273], [1.291, 5.113, 18.022], [5.261, 0.375, 12.201], [7.822, 0.116, 13.171], [0.223, 7.395, 9.94], [9.224, 2.256, 14.258], [7.866, 5.01, 7.562], [4.957, 4.532, 6.635], [5.914, 10.472, 8.033], [8.297, 10.452, 9.263], [1.022, 4.642, 8.524], [4.654, 8.32, 7.571], [6.478, 1.541, 10.312], [6.041, 9.432, 10.183], [7.579, 8.41, 7.862], [7.849, 2.363, 8.301], [6.189, 10.437, 16.207], [9.134, 9.117, 5.79], [1.736, 1.904, 15.066], [1.551, 3.405, 7.612], [6.957, 4.549, 9.887], [1.189, 8.236, 9.015], [2.384, 10.234, 13.437], [9.236, 0.705, 13.654], [6.33, 6.651, 14.449], [7.139, 3.821, 8.381], [2.535, 5.192, 12.434], [9.204, 5.132, 5.419], [1.366, 4.678, 11.475], [6.347, 9.361, 5.756], [3.873, 10.435, 6.159], [1.929, 4.786, 9.931], [6.245, 10.083, 13.209], [7.524, 7.031, 5.675], [7.532, 7.031, 10.25], [1.324, 1.497, 10.241], [2.306, 0.413, 6.3], [3.863, 0.652, 9.949], [7.704, 5.474, 6.013], [7.001, 9.549, 8.857], [0.225, 5.644, 5.806], [2.143, 3.384, 6.071], [7.676, 8.526, 6.237], [5.615, 3.677, 7.852], [6.231, 4.824, 5.606], [2.024, 1.841, 5.567], [4.969, 6.535, 9.607], [9.168, 2.04, 10.624], [0.423, 7.21, 5.35], [0.58, 5.734, 7.4], [1.295, 9.807, 5.635], [1.266, 4.502, 5.242], [0.193, 8.676, 6.075], [6.307, 6.035, 10.382], [5.584, 7.083, 13.086], [7.976, 1.486, 9.668], [6.215, 8.531, 12.773], [5.343, 0.381, 10.588], [0.752, 3.149, 12.053], [7.643, 5.924, 15.002], [9.152, 6.831, 22.924], [0.263, 5.495, 21.157], [7.403, 9.583, 24.697], [5.655, 8.294, 24.318], [1.981, 10.278, 18.936], [2.157, 4.311, 22.734], [5.179, 2.517, 19.66], [3.906, 1.901, 24.756], [7.646, 2.772, 17.906], [3.884, 0.223, 20.983], [5.858, 5.194, 18.844], [9.159, 3.052, 24.322], [0.404, 0.467, 23.223], [5.66, 4.302, 22.737], [0.408, 1.901, 24.751], [6.889, 4.992, 16.177], [9.795, 4.179, 16.061], [5.981, 0.138, 19.161], [9.153, 8.295, 24.316], [9.155, 9.923, 20.543], [3.9, 9.585, 24.692], [7.404, 7.143, 24.744], [0.26, 7.695, 17.252], [4.024, 9.089, 18.979], [0.894, 3.27, 20.129], [0.5, 0.091, 21.002], [7.404, 5.712, 23.217], [8.855, 2.341, 16.5], [8.274, 7.156, 18.173], [6.697, 9.009, 16.732], [9.454, 3.796, 20.684], [3.765, 5.092, 20.834], [2.479, 9.05, 20.623], [3.902, 7.145, 24.743], [3.904, 4.34, 24.689], [1.875, 5.254, 20.051], [0.79, 1.432, 19.199], [0.4, 9.586, 24.688], [3.903, 5.714, 23.217], [5.576, 4.198, 20.6], [7.438, 0.307, 21.146], [7.408, 1.899, 24.758], [3.905, 0.467, 23.23], [0.406, 4.342, 24.685], [4.026, 0.736, 18.696], [5.658, 9.553, 22.739], [2.155, 6.833, 22.92], [5.659, 3.049, 24.324], [2.157, 1.581, 22.935], [4.944, 0.716, 16.921], [5.654, 6.827, 22.927], [4.632, 6.89, 17.117], [2.152, 9.557, 22.734], [9.157, 4.306, 22.734], [2.157, 3.053, 24.32], [5.658, 1.578, 22.942], [10.109, 4.164, 13.848], [7.248, 8.269, 20.346], [9.155, 1.581, 22.938], [7.406, 0.464, 23.231], [7.415, 3.248, 20.812], [1.971, 7.282, 19.628], [4.044, 8.054, 21.28], [2.153, 8.297, 24.313], [9.154, 10.056, 18.605], [5.444, 9.285, 20.62], [0.404, 5.716, 23.212], [7.409, 4.339, 24.692], [9.148, 9.556, 22.737], [7.167, 1.708, 19.52], [9.937, 5.924, 17.314], [0.405, 7.146, 24.74], [8.768, 6.823, 15.73], [2.406, 8.052, 17.58], [5.853, 5.964, 11.951], [9.771, 7.859, 20.414], [2.344, 6.45, 13.988], [4.027, 4.238, 16.728], [10.044, 10.302, 14.811], [9.198, 5.155, 19.156], [4.002, 7.161, 13.425], [2.559, 6.839, 15.7], [8.778, 8.98, 16.804], [10.353, 0.747, 12.462], [1.514, 0.158, 14.805], [7.7, 0.706, 16.112], [7.424, 5.728, 21.049], [8.355, 5.034, 13.866], [5.329, 5.335, 17.151], [1.826, 3.441, 16.701], [0.069, 1.907, 17.361], [8.374, 6.895, 19.95], [9.327, 6.006, 10.284], [2.563, 2.2, 18.299], [2.152, 9.753, 16.158], [9.313, 1.816, 19.955], [1.295, 4.86, 14.662], [5.665, 10.337, 14.666]]}, "structure_after_r2SCAN": {"cell_angstrom": [10.5, 10.5, 30.0], "elements": "O O Si O Si O O O O O Si Si O O O O O O O Si O O Si O O O O O Si O O O O Si O Si O Si O O Si O O O Si O O O Si O Si Si Si Si Si O O O O O O O O O Si Si Si Si O Si O Si O O O Hf O O O O O O O Hf Hf O O O O O Hf Hf O O O O O O Hf Hf O O Hf O Hf O O Hf Hf O Hf Hf O O Hf O Hf O O Hf O O O O O O Hf O Hf O O Hf O O O Hf O Hf Hf O O Hf Hf O O Tm O O Mo O O O O O Tm O Mo O O O Mo Tm O Mo Tm O O O O O", "tags": "11101100100001111100010011001010101110101001101101000000001100000111111121221212111222211121221111211111122112211222122221212222112211121122211211111111111111111111111111", "positions_angstrom": [[10.504, 5.276, 12.062], [10.114, 4.357, 9.275], [2.324, 0.448, 9.461], [2.556, 7.418, 8.711], [0.147, 1.748, 11.211], [1.22, 7.375, 13.705], [2.048, 0.667, 7.884], [3.734, 3.728, 5.951], [1.732, 9.516, 9.845], [0.396, 8.59, 7.667], [4.088, 7.032, 8.361], [5.14, 9.681, 6.832], [4.251, 5.845, 7.273], [1.327, 4.729, 17.946], [5.308, 0.306, 12.219], [7.88, -0.095, 13.079], [0.23, 7.377, 9.938], [9.265, 2.025, 14.178], [7.866, 5.01, 7.562], [4.957, 4.532, 6.635], [5.914, 10.472, 8.033], [8.294, 10.454, 9.264], [1.022, 4.642, 8.524], [4.654, 8.32, 7.571], [6.475, 1.527, 10.322], [6.045, 9.42, 10.175], [7.579, 8.41, 7.862], [7.849, 2.363, 8.301], [6.303, 10.132, 16.163], [9.134, 9.117, 5.79], [1.833, 1.561, 14.976], [1.551, 3.405, 7.612], [6.961, 4.533, 9.879], [1.189, 8.236, 9.015], [2.435, 9.958, 13.262], [9.299, 0.492, 13.548], [6.416, 6.54, 14.398], [7.139, 3.821, 8.381], [2.587, 5.034, 12.438], [9.204, 5.132, 5.419], [1.393, 4.59, 11.465], [6.347, 9.361, 5.756], [3.873, 10.435, 6.159], [1.947, 4.757, 9.927], [6.29, 9.918, 13.148], [7.524, 7.031, 5.675], [7.511, 7.013, 10.3], [1.332, 1.503, 10.185], [2.306, 0.413, 6.3], [3.867, 0.631, 9.97], [7.704, 5.474, 6.013], [7.001, 9.549, 8.857], [0.225, 5.644, 5.806], [2.143, 3.384, 6.071], [7.676, 8.526, 6.237], [5.615, 3.677, 7.852], [6.231, 4.824, 5.606], [2.024, 1.841, 5.567], [4.972, 6.533, 9.604], [9.159, 2.034, 10.628], [0.423, 7.21, 5.35], [0.58, 5.734, 7.4], [1.295, 9.807, 5.635], [1.266, 4.502, 5.242], [0.193, 8.676, 6.075], [6.294, 6.002, 10.382], [5.586, 6.948, 13.074], [7.968, 1.486, 9.667], [6.181, 8.384, 12.67], [5.349, 0.358, 10.603], [0.755, 3.053, 12.037], [7.683, 5.713, 14.906], [9.24, 6.453, 22.826], [0.319, 5.142, 21.044], [7.491, 9.206, 24.599], [5.743, 7.917, 24.22], [2.055, 9.9, 18.838], [2.245, 3.933, 22.636], [5.238, 2.15, 19.584], [3.995, 1.523, 24.658], [7.7, 2.458, 17.832], [3.978, -0.151, 20.898], [5.985, 4.828, 18.771], [9.247, 2.674, 24.224], [0.492, 0.089, 23.125], [5.749, 3.925, 22.639], [0.496, 1.523, 24.653], [6.925, 4.719, 16.026], [9.768, 3.93, 15.957], [6.069, -0.223, 19.09], [9.241, 7.918, 24.218], [9.256, 9.546, 20.456], [3.988, 9.207, 24.594], [7.492, 6.766, 24.646], [0.375, 7.378, 17.143], [4.113, 8.738, 18.9], [0.948, 2.899, 20.048], [0.572, -0.237, 20.92], [7.492, 5.334, 23.119], [8.912, 2.076, 16.416], [8.424, 6.856, 18.121], [6.825, 8.705, 16.669], [9.509, 3.438, 20.586], [3.844, 4.723, 20.738], [2.579, 8.666, 20.537], [3.99, 6.768, 24.645], [3.992, 3.963, 24.591], [1.946, 4.872, 19.961], [0.835, 1.065, 19.078], [0.488, 9.208, 24.59], [3.991, 5.336, 23.119], [5.647, 3.824, 20.508], [7.531, -0.072, 21.046], [7.497, 1.521, 24.66], [3.993, 0.089, 23.132], [0.494, 3.964, 24.587], [4.103, 0.395, 18.649], [5.746, 9.176, 22.641], [2.243, 6.456, 22.822], [5.747, 2.671, 24.226], [2.245, 1.203, 22.837], [5.056, 0.402, 16.888], [5.742, 6.45, 22.829], [4.764, 6.58, 17.1], [2.24, 9.179, 22.636], [9.245, 3.928, 22.636], [2.246, 2.675, 24.222], [5.746, 1.2, 22.844], [10.119, 3.966, 13.797], [7.376, 7.881, 20.261], [9.243, 1.204, 22.84], [7.494, 0.086, 23.132], [7.48, 2.886, 20.735], [2.087, 6.893, 19.532], [4.145, 7.684, 21.178], [2.242, 7.92, 24.215], [9.358, 9.747, 18.518], [5.558, 8.91, 20.526], [0.492, 5.338, 23.114], [7.497, 3.962, 24.594], [9.237, 9.179, 22.639], [7.245, 1.358, 19.435], [10.033, 5.62, 17.226], [0.493, 6.768, 24.641], [8.837, 6.558, 15.654], [2.52, 7.757, 17.504], [5.817, 5.83, 11.934], [9.939, 7.535, 20.345], [2.392, 6.211, 14.021], [4.112, 3.92, 16.707], [10.126, 10.05, 14.657], [9.261, 4.806, 19.043], [4.016, 7.002, 13.475], [2.691, 6.388, 15.752], [8.919, 8.678, 16.705], [10.389, 0.596, 12.334], [1.594, -0.171, 14.663], [7.809, 0.401, 16.054], [7.566, 5.362, 20.96], [8.362, 4.84, 13.737], [5.427, 5.017, 17.094], [1.956, 3.098, 16.615], [0.138, 1.654, 17.255], [8.551, 6.535, 19.888], [9.326, 5.988, 10.339], [2.628, 1.841, 18.223], [2.259, 9.395, 15.985], [9.37, 1.478, 19.849], [1.318, 4.593, 14.627], [5.755, 10.082, 14.633]]}, "notes_on_the_results": {"known_limit": "Where our DFT code holds a lanthanide's 4f shell in the core, it uses pslibrary's PAW files with an added f projector. That projector was set by agreement with VASP, so a repeat in VASP isn't wholly independent. "}, "run_times": ["melt and quench of 2 cells with the learned potential PET-MAD, 64 runs (170 atoms): 2,460 to 6,256 s each on 4 vCPUs (AMD EPYC, Intel Xeon).", "r²SCAN relaxation in our DFT code, 127 runs (170 atoms): 142 to 1,276 s each on 16 vCPUs (AMD EPYC, Intel Xeon).", "HSE06 single point in our DFT code, 4 runs (170 atoms): 620 to 1,234 s each on 16 vCPUs (AMD EPYC, Intel Xeon)."]}